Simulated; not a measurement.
{"title": "Cl• breaking the Si–O back bond of (*O)₂SiF₂, from the Si side, on α-quartz SiO₂(0001) with 9.7 F per nm²", "sort": "a radical's attack on a back bond", "process": "chemical etching, by neutral molecules or atoms in a vacuum, with no ions, light or solvent", "equation": "(*O)₂SiF₂ + Cl(g) → (*O)SiClF₂ + *O•", "notation": "A star marks an atom that is bound to the rest of the solid, a dot a dangling bond, and (g) one molecule or atom in the gas.", "surface": "α-quartz SiO₂(0001) with 9.7 F per nm².", "molecules": ["Cl, chlorine atom"], "series": [{"series": "A radical breaks one of a surface atom's bonds (the surface: α-quartz SiO₂(0001) with 9.7 F per nm²; the site: 1; the bond: to *O (a back bond); the atom's end groups: F₂; the atom's bonds to the solid: 2; the atom that the radical attacks: the reacting one)", "what_changes": "the etchant", "here": "Cl"}, {"series": "A radical breaks one of a surface atom's bonds (the etchant: Cl; the atom's end groups: F₂; the atom's bonds to the solid: 2; the atom that the radical attacks: the reacting one; the kind of bond: one to the solid)", "what_changes": "the surface and its site", "here": "α-quartz SiO₂(0001) with 9.7 F per nm²; site 1; (*O)₂SiF₂; bond to *O (a back bond)"}, {"series": "A radical breaks one of a surface atom's bonds (the etchant: Cl; the surface: α-quartz SiO₂(0001) with 9.7 F per nm²; the site: 1; the atom's end groups at first: F₂; the atom that the radical attacks: the reacting one; the kind of bond: one to the solid; the earlier steps' gas: HF)", "what_changes": "the number of earlier steps on that atom", "here": "0, (*O)₂SiF₂, bond to *O (a back bond)"}], "method": {"slab": "The slab was cut from the bulk crystal, with five planes of Si. Its lowest layers are held at the bulk's places, and their cut bonds are capped with OH. Its top was annealed with the learned potential PET-MAD-S 1.6, and r²SCAN+rVV10 then chose among several forms. For this record DFT relaxed all but the 56 held atoms of the slab's 133 (Si₃₅H₁₄O₇₀F₁₄), in a periodic cell of 12.88 by 12.88 Å at 120° (1.44 nm²) that is 25 Å high.", "dft": "Plane-wave PAW DFT, with a cutoff of 570 eV (around which the plane waves fade out), the Γ point alone, Gaussian smearing of 0.01 eV and a dipole correction. Each gas is one molecule in a box, at the same cutoff. Structures were converged on r²SCAN+rVV10's own forces, to 0.03 eV/Å unless a doubt says otherwise, by our optimiser, in which a learned potential only chooses the next point. Each energy is then a single point with a search for lower electronic states, magnetic ones included. The values in HSE06-D3(BJ), rev-vdW-DF2 and RPBE are such single points on r²SCAN+rVV10's structures, and not those methods' own minima or saddles. RPBE has no dispersion term, so can put a state that dispersion binds, as it does a large adsorbed molecule, far too high.", "search": "Paths were searched with the potential PET-MAD (PET-MAD-S 1.6, learned from r²SCAN without spin), with D3(BJ) added. From 2 choices of reacting atoms it relaxed 96 poses with the bonds half made, tried to climb from 5 of them to saddles, and drove the bonds from 10 other starts, and found 11 paths, repeats included. 2 of the lowest paths were then tried in DFT. The record gives one that runs downhill from the gas if there is one, and otherwise the lowest, preferring those without side reactions. Each saddle has a negative curvature in DFT, and was followed down on both sides. A lower path, or another reaction altogether, may exist. Any barrier between the gas and the path's start wasn't searched for in DFT. Beside those counts, a second search from 22 new starts, with another learned potential, offered DFT two further paths. The path that is given came from it. Paths that begin after some other reaction were refused. The lowest product was also sought by a second search, from new starts. Products with no other broken bond were also sought from every side of the bond. In a further try DFT led the etchant to the bond along 5 open lines, which PET-MAD had helped to choose. On a line, one of the etchant's atoms was held near points 0.2 Å apart while the rest relaxed roughly, and was then let go. Saddles were sought freely from the humps of any line that ended as asked. Of 5 starts, none gave the step's new bonds with no other change, and none took the etchant to another atom or bond.", "clusters": "A value “on a cluster” is the slab's in HSE06-D3(BJ), plus the named method's less HSE06-D3(BJ)'s on H4ClF2O2Si2, which is cut from each structure around the reacting atoms, with H on its 4 cut bonds. A gas is its own cluster. Those runs are the DFT code's, all-electron and scalar-relativistic, with the functionals in x2c-TZVPPall with added diffuse functions, and with no counterpoise correction. CCSD(T) is on restricted Hartree–Fock orbitals, with a frozen core and frozen natural orbitals, in x2c-TZVPPall, and MP2 adds the step to x2c-QZVPPall with diffuse functions, without extrapolating. Whatever the cluster leaves out, such as most of a molecule's binding by dispersion, stays the hybrid's. As a test of the cut, the change from r²SCAN+rVV10 to HSE06-D3(BJ) in the barrier differs by 0.03 eV between cluster and slab, or 2% of that value. The lowest product has a cluster of its own, around its reacting atoms and any other changed bonds, which is cut from the surface before the step too. No test of that cut is given.", "zero_point_terms": "They are harmonic, from the vibrations of 7 atoms at and around the reacting bonds, with all the others held.", "warnings": "The optimiser's points go through the program's interface for dynamics, which can warn of a trajectory's energy whenever the search jumps to an unrelated structure. A real change of electronic state at a given structure shows against its single point, and is then listed as a doubt."}, "known_errors": ["For five abstractions of H from silanes and germane by H or Br atoms in the gas, whose measured activation energies are 0.03 to 0.22 eV, r²SCAN+rVV10 and HSE06-D3(BJ) gave no barrier, and CCSD(T) on r²SCAN+rVV10's paths was 67% too low, so all missed our mark. The highest step of one atom's removal didn't predict the measured activation energies of eight whole etches of Si and SiO₂, and missed our mark. Three of those, all by halogens or their atoms, had a stage for which no path to a stable product was found, and the other five were off by 0.8 eV on average (about 80%).", "In a random 44 steps with a whole barrier, a harder search from another seed moved that by a mean 0.04 eV (3%), and lowered no highest saddle by over 0.05 eV, but in two it found only a barrier 0.3 or 0.5 eV (5 or 48%) higher. Of eight with a partial or stray path, it lowered one by 1.05 eV (75% of those barriers' mean). Of 11 with no barrier, it gave a saddle in one. ", "Energies are electronic ones, extrapolated to no smearing, with no zero-point, thermal or entropy terms and no spin–orbit coupling. They hold for this slab and coverage, and the slab's size wasn't varied for this case.", "A radical's barrier depends on the side from which it comes, and even a harder search can miss the best side. "], "doubts": ["Semilocal DFT spreads an unpaired electron too widely, which usually lowers a radical's barriers, and can remove them.", "Spin–orbit coupling is left out. It lowers a free halogen atom more than a bound one, so energies from the gas are too low, slightly for Cl and most for I."], "reacting_bonds": {"mechanism_searched": "The radical binds to the reacting Si atom, and the bond parts. An attack on the bond's other atom is another step.", "site_and_mechanism": "directly", "bonds_to_form": ["Si85–Cl134"], "bonds_to_break": ["Si85–O77"]}, "outcome": "One saddle was found on the path.", "values": [{"quantity": "barrier", "definition": "The energy of the saddle less that of the path's start.", "eV": {"r²SCAN+rVV10": 1.4, "CCSD(T) on a cluster": 2.04, "HSE06-D3(BJ)": 1.65, "rev-vdW-DF2": 1.24, "RPBE": 1.28, "ωB97M-V on a cluster": 1.76}, "agreement": "The slab's 3 methods with dispersion span 0.41 eV, or 29% of r²SCAN+rVV10's value.", "zero_point_term_to_add_eV": {"r²SCAN+rVV10": -0.05}}, {"quantity": "saddle's energy from the gas", "definition": "The energy of the saddle less that of the reactants apart. It's negative where the saddle lies below the gas's level.", "eV": {"r²SCAN+rVV10": 1.21, "CCSD(T) on a cluster": 1.9, "HSE06-D3(BJ)": 1.49, "rev-vdW-DF2": 1.09, "RPBE": 1.37, "ωB97M-V on a cluster": 1.6}, "agreement": "The slab's 3 methods with dispersion agree on the sign, and span 0.40 eV, or 33% of r²SCAN+rVV10's value. RPBE, without dispersion, has the same sign as r²SCAN+rVV10.", "zero_point_term_to_add_eV": {"r²SCAN+rVV10": -0.04}}, {"quantity": "reverse barrier", "definition": "The energy of the saddle less that of the path's end.", "eV": {"r²SCAN+rVV10": 0.21, "CCSD(T) on a cluster": 0.42, "HSE06-D3(BJ)": 0.32, "rev-vdW-DF2": 0.04, "RPBE": 0.17, "ωB97M-V on a cluster": 0.36}, "agreement": "The slab's 3 methods with dispersion span 0.28 eV, or 133% of r²SCAN+rVV10's value.", "zero_point_term_to_add_eV": {"r²SCAN+rVV10": -0.02}}, {"quantity": "largest rise", "definition": "Each method's own largest rise from one state to a later one, between the reactants and the products, among the states that it calculated. In r²SCAN+rVV10 it's from the path's start to the saddle.", "eV": {"r²SCAN+rVV10": 1.4, "CCSD(T) on a cluster": 2.04, "HSE06-D3(BJ)": 1.65, "rev-vdW-DF2": 1.24, "RPBE": 1.37, "ωB97M-V on a cluster": 1.76}, "agreement": "The slab's 3 methods with dispersion span 0.41 eV, or 29% of r²SCAN+rVV10's value.", "zero_point_term_to_add_eV": {"r²SCAN+rVV10": -0.05}}, {"quantity": "adsorption energy", "definition": "The energy of the path's start less that of the reactants apart. It's negative where the gas binds, before it reacts. Only places near the reacting sites were searched.", "eV": {"r²SCAN+rVV10": -0.19, "CCSD(T) on a cluster": -0.14, "HSE06-D3(BJ)": -0.15, "rev-vdW-DF2": -0.14, "RPBE": 0.09, "ωB97M-V on a cluster": -0.16}, "agreement": "The slab's 3 methods with dispersion agree on the sign, and span 0.05 eV, or 26% of r²SCAN+rVV10's value. RPBE, without dispersion, has the opposite sign to r²SCAN+rVV10.", "zero_point_term_to_add_eV": {"r²SCAN+rVV10": 0.01}}, {"quantity": "reaction energy", "definition": "The energy of the path's end less that of the reactants apart. It's negative where the step releases energy. The product is the minimum in which this path ends, and may not be the lowest.", "eV": {"r²SCAN+rVV10": 1.0, "CCSD(T) on a cluster": 1.47, "HSE06-D3(BJ)": 1.17, "rev-vdW-DF2": 1.06, "RPBE": 1.21, "ωB97M-V on a cluster": 1.24}, "agreement": "The slab's 3 methods with dispersion agree on the sign, and span 0.17 eV, or 17% of r²SCAN+rVV10's value. RPBE, without dispersion, has the same sign as r²SCAN+rVV10.", "zero_point_term_to_add_eV": {"r²SCAN+rVV10": -0.02}}, {"quantity": "reaction energy to the lowest product found", "definition": "The same equation's energy, to the lowest product found, which was built from another form of it by exchanging the places of unlike groups on one or two atoms, and relaxed by DFT. No path to that product was calculated. This case's series take this value. Its route or site: directly. In it O77 is bonded to Si70; Si85 is bonded to F120, F133, O78 and Cl134; Cl134 is bonded to Si85.", "eV": {"r²SCAN+rVV10": 0.86, "CCSD(T) on a cluster": 1.45, "HSE06-D3(BJ)": 1.07, "rev-vdW-DF2": 0.82, "RPBE": 1.21, "ωB97M-V on a cluster": 1.19}, "agreement": "The slab's 3 methods with dispersion agree on the sign, and span 0.25 eV, or 29% of r²SCAN+rVV10's value. RPBE, without dispersion, has the same sign as r²SCAN+rVV10."}], "rate_constants": {"about": "log₁₀ of rates in s⁻¹ over one saddle at one site, by harmonic transition-state theory. Each takes its method's energies, and r²SCAN+rVV10's quantum vibrations of the atoms that the zero-point terms cover, with those under 50 cm⁻¹ raised to that. The spread is that of the methods with dispersion. It isn't the whole error, since tunnelling, other paths, anharmonic motion and the other atoms' entropy are left out. None is given where a barrier is too low for the theory, or from a molecule that the method binds by under 3kT. They haven't been checked against measurements, and aren't rates of growth or etching.", "tables": [{"of": "From the gas over the saddle. It's for a free site and an ideal gas at 1 Torr, and holds while adsorbed molecules mostly desorb again. None is given where they would mostly fill the site.", "rates": [{"celsius": 25, "log10_per_second": {"r²SCAN+rVV10": -15.6, "CCSD(T) on a cluster": -27.2, "HSE06-D3(BJ)": -20.3, "rev-vdW-DF2": -13.6, "RPBE": -18.3, "ωB97M-V on a cluster": -22.2}, "spread_in_decades": 13.6}, {"celsius": 250, "log10_per_second": {"r²SCAN+rVV10": -6.9, "CCSD(T) on a cluster": -13.6, "HSE06-D3(BJ)": -9.7, "rev-vdW-DF2": -5.8, "RPBE": -8.5, "ωB97M-V on a cluster": -10.7}, "spread_in_decades": 7.8}, {"celsius": 600, "log10_per_second": {"r²SCAN+rVV10": -2.3, "CCSD(T) on a cluster": -6.2, "HSE06-D3(BJ)": -3.9, "rev-vdW-DF2": -1.6, "RPBE": -3.2, "ωB97M-V on a cluster": -4.5}, "spread_in_decades": 4.6}]}, {"of": "From the path's start over the saddle. The molecule can desorb instead, so this doesn't rank gases by how readily they react.", "rates": [{"celsius": 25, "log10_per_second": {"r²SCAN+rVV10": -10.8, "CCSD(T) on a cluster": -21.5, "HSE06-D3(BJ)": -14.8, "rev-vdW-DF2": -7.9, "RPBE": null, "ωB97M-V on a cluster": -16.8}, "spread_in_decades": 13.6}, {"celsius": 250, "log10_per_second": {"r²SCAN+rVV10": -0.8, "CCSD(T) on a cluster": null, "HSE06-D3(BJ)": -3.2, "rev-vdW-DF2": null, "RPBE": null, "ωB97M-V on a cluster": -4.3}}]}, {"of": "Backwards from the path's end over the saddle.", "rates": [{"celsius": 25, "log10_per_second": {"r²SCAN+rVV10": 9.2, "CCSD(T) on a cluster": 5.6, "HSE06-D3(BJ)": 7.3, "rev-vdW-DF2": null, "RPBE": 9.9, "ωB97M-V on a cluster": 6.6}}, {"celsius": 250, "log10_per_second": {"r²SCAN+rVV10": 10.6, "CCSD(T) on a cluster": 8.6, "HSE06-D3(BJ)": 9.5, "rev-vdW-DF2": null, "RPBE": 11.0, "ωB97M-V on a cluster": 9.2}}, {"celsius": 600, "log10_per_second": {"r²SCAN+rVV10": 11.4, "CCSD(T) on a cluster": 10.2, "HSE06-D3(BJ)": 10.7, "rev-vdW-DF2": null, "RPBE": 11.6, "ωB97M-V on a cluster": 10.5}}]}]}, "states": {"about": "All of these are r²SCAN+rVV10's, unless a key names another method. An atom's number is its place in the cell, and a bonded neighbour is any atom within about 1.3 times the sum of the covalent radii, which at a saddle can be a mere contact. Energies count from the surface before the step, with any arriving gas far away. An imaginary wavenumber is from DFT's curvature along a direction that the optimiser's model gave, so its size is a lower limit. Atoms' moments are Hirshfeld's. A slab's gap and edges are those of the whole thin slab at its k-points, surface states and underside included, so they aren't the material's own. The dipole is the whole cell's, and is positive where its positive end is on top.", "in_order": [{"state": "the surface before the step", "is": "a minimum", "lengths_Å": {"Si85–O77": 1.61}, "bonded_neighbours_Å": {"O77": "Si85 1.61, Si70 1.61", "Si85": "F120 1.56, F133 1.57, O78 1.60, O77 1.61"}, "bader_charges_e": {"O77": -1.68, "Si85": 3.38}, "gap_eV": {"r²SCAN+rVV10": 6.58, "HSE06-D3(BJ)": 7.76}, "band_edges_from_the_vacuum_eV": {"r²SCAN+rVV10": {"highest_filled": -9.36, "lowest_empty": -2.78}, "HSE06-D3(BJ)": {"highest_filled": -10.32, "lowest_empty": -2.56}}, "dipole_e_Å": -0.82, "angles_deg": {"Si85–O77–Si70": 139}}, {"state": "the arriving gas", "is": "an atom of Cl", "bonded_neighbours_Å": {"Cl134": "none"}, "bader_charges_e": {"Cl134": 0.0}, "moments_muB": {"molecule": 1.0, "Cl134": 1.0}}, {"state": "the path's start", "is": "a minimum", "energy_eV": -0.19, "lengths_Å": {"Si85–Cl134": 3.56, "Si85–O77": 1.61}, "bonded_neighbours_Å": {"O77": "Si70 1.61, Si85 1.61", "Si85": "F120 1.56, F133 1.57, O78 1.60, O77 1.61", "Cl134": "none"}, "bader_charges_e": {"O77": -1.68, "Si85": 3.38, "Cl134": 0.01}, "moments_muB": {"cell": 1.0, "Cl134": 0.97}, "gap_eV": {"r²SCAN+rVV10": 1.36, "HSE06-D3(BJ)": 2.64}, "dipole_e_Å": -0.8}, {"state": "the saddle", "is": "a saddle", "energy_eV": 1.21, "lengths_Å": {"Si85–Cl134": 2.06, "Si85–O77": 2.11}, "angles_deg": {"O77–Si85–Cl134": 168}, "imaginary_wavenumber_per_cm": 237, "bonded_neighbours_Å": {"O77": "Si70 1.65, Si85 2.11", "Si85": "F133 1.58, F120 1.60, O78 1.61, O77 2.11, Cl134 2.06", "Cl134": "Si85 2.06"}, "bader_charges_e": {"O77": -1.05, "Si85": 3.33, "Cl134": -0.69}, "moments_muB": {"cell": 1.0, "O77": 0.67}, "gap_eV": {"r²SCAN+rVV10": 0.61, "HSE06-D3(BJ)": 1.28}, "dipole_e_Å": -0.89}, {"state": "the path's end", "is": "a minimum", "energy_eV": 1.0, "lengths_Å": {"Si85–Cl134": 2.0, "Si85–O77": 2.81}, "bonded_neighbours_Å": {"O77": "Si70 1.64", "Si85": "F133 1.57, F120 1.58, O78 1.59, Cl134 2.00", "Cl134": "Si85 2.00"}, "bader_charges_e": {"O77": -0.9, "Si85": 3.32, "Cl134": -0.76}, "moments_muB": {"cell": -1.0, "O77": -0.83}, "gap_eV": {"r²SCAN+rVV10": 1.8, "HSE06-D3(BJ)": 3.17}, "dipole_e_Å": -0.75}]}, "structures": {"about": "Positions in Å of the reacting groups and the atoms that hold them, with the vacuum along +z. The minima and saddles are r²SCAN+rVV10's. The slab is periodic in its plane, so two bonded atoms may be printed a cell apart.", "the path's start": "Si70 -6.01 8.93 12.48; O77 -5.03 10.06 13.09; O78 -2.72 11.10 13.68; Si85 -3.93 10.22 14.25; F120 -4.61 10.87 15.50; F133 -3.38 8.81 14.67; Cl134 -1.72 10.92 16.96", "the saddle": "Si70 -6.02 8.94 12.49; O77 -4.99 10.12 13.01; O78 -2.75 11.01 13.60; Si85 -3.71 10.30 14.67; F120 -5.14 10.83 15.13; F133 -3.58 8.72 14.62; Cl134 -2.72 10.76 16.43", "the path's end": "Si70 -6.03 8.95 12.44; O77 -4.94 10.12 12.80; O78 -2.59 11.19 13.77; Si85 -3.27 10.50 15.03; F120 -4.81 10.80 15.15; F133 -3.09 8.94 14.90; Cl134 -2.40 11.13 16.73"}, "notes_on_the_results": {"doubts": ["Its highest filled level lies at its back."]}, "run_times": ["search for the step's paths with the learned potential PET-MAD and D3(BJ) (134 atoms): 2,579 s on 16 vCPUs (AMD EPYC).", "starts for a second search with the learned potential PET-MAD and D3(BJ) (134 atoms): 288 s on 8 vCPUs (AMD EPYC).", "searches for saddles and their ends with a learned potential, and not DFT (134 atoms): 30 s on one shared H100.", "single points on a second search's paths with the learned potential PET-MAD and D3(BJ) (134 atoms): 59 s on 4 vCPUs (AMD EPYC).", "r²SCAN+rVV10 relaxation, with the learned potential PET-MAD choosing the steps, 5 runs (133 to 134 atoms): 39 to 748 s each on 16 vCPUs (AMD EPYC, AMD EPYC 9755, Intel Xeon).", "r²SCAN+rVV10 single point, with a search for lower electronic states, 8 runs (133 to 134 atoms): 121 to 725 s each on 16 vCPUs (AMD EPYC, AMD EPYC 9755, Intel Xeon).", "r²SCAN+rVV10 relaxation of a molecule in the DFT code, with the learned potential PET-MAD choosing the steps (1 atoms): 77 s on 8 vCPUs (AMD EPYC).", "r²SCAN+rVV10 single point of a molecule in the DFT code, with a search for lower electronic states (1 atoms): 131 s on 8 vCPUs (AMD EPYC).", "r²SCAN+rVV10 search for saddles and their ends in the DFT code, with the learned potential PET-MAD choosing the steps (134 atoms): 6,066 s on 16 vCPUs (AMD EPYC).", "search for the lowest product with the learned potential PET-MAD and D3(BJ) (134 atoms): 303 s on 16 vCPUs (Intel Xeon).", "first guesses at the step's saddles with the learned potential PET-MAD and D3(BJ) (134 atoms): 217 s on 16 vCPUs (Intel Xeon).", "relaxations with a learned potential, and not DFT (134 atoms): 27 s on one shared H100.", "checks of the proposed structures with the learned potential PET-MAD and D3(BJ) (134 atoms): 26 s on 8 vCPUs (AMD EPYC).", "rev-vdW-DF2 single point, with a search for lower electronic states, 2 runs (133 to 134 atoms): 81 to 124 s each on 16 vCPUs (AMD EPYC 9755, Intel Xeon).", "RPBE single point, with a search for lower electronic states, 2 runs (133 to 134 atoms): 34 to 76 s each on 16 vCPUs (AMD EPYC, AMD EPYC 9755).", "HSE06-D3(BJ) single point, with a search for lower electronic states (134 atoms): 15 s on one H100.", "ωB97M-V single point, with a search for lower electronic states (134 atoms): 33 s on one H100.", "rev-vdW-DF2 single point of a molecule in the DFT code, with a search for lower electronic states (1 atoms): 84 s on 8 vCPUs (AMD EPYC).", "RPBE single point of a molecule in the DFT code, with a search for lower electronic states (1 atoms): 26 s on 8 vCPUs (AMD EPYC).", "HSE06-D3(BJ) single point of a molecule in the DFT code, with a search for lower electronic states (1 atoms): 34 s on 8 vCPUs (AMD EPYC).", "HSE06-D3(BJ) single point, with a search for lower electronic states (133 atoms): 241 s on 16 vCPUs (AMD EPYC).", "rev-vdW-DF2 single points on 3 structures in the DFT code, with a search for lower electronic states (134 atoms): 360 s on 16 vCPUs (Intel Xeon).", "RPBE single points on 3 structures in the DFT code, with a search for lower electronic states (134 atoms): 198 s on 16 vCPUs (AMD EPYC).", "HSE06-D3(BJ) single points on 3 structures in the DFT code, with a search for lower electronic states (134 atoms): 1,329 s on 16 vCPUs (Intel Xeon).", "r²SCAN+rVV10 force constants by finite differences in the DFT code, 4 runs (133 to 134 atoms): 656 to 894 s each on 16 vCPUs (AMD EPYC, Intel Xeon).", "r²SCAN+rVV10 force constants by finite differences in the DFT code (1 atoms): 99 s on 8 vCPUs (AMD EPYC).", "search for open lines to the bond with the learned potential PET-MAD and D3(BJ) (134 atoms): 1,150 s on 16 vCPUs (Intel Xeon).", "r²SCAN+rVV10 search for a direct attack in the DFT code, with the learned potential PET-MAD choosing the steps, 5 runs (134 atoms): 960 to 2,569 s each on 16 vCPUs (AMD EPYC, Intel Xeon).", "search for an intact product with the learned potential PET-MAD and D3(BJ) (134 atoms): 781 s on 16 vCPUs (AMD EPYC).", "single points of a molecule or a capped cluster in HSE06-D3(BJ), ωB97M-V, r²SCAN+rVV10, in a triple-zeta basis, in the DFT code, 6 runs (1 to 11 atoms): 4 to 147 s each on 8 vCPUs (AMD EPYC, AMD EPYC 9755, Intel Xeon).", "CCSD(T) of a molecule or a capped cluster in a triple-zeta basis, with MP2 in a quadruple-zeta one, in the DFT code, 5 runs (10 to 11 atoms): 59 to 451 s each on 16 vCPUs (AMD EPYC, AMD EPYC 9755, Intel Xeon).", "CCSD(T) of a molecule or a capped cluster in a triple-zeta basis, with MP2 in a quadruple-zeta one, in the DFT code (1 atoms): 3 s on 8 vCPUs (AMD EPYC)."]}